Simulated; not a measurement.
{"formula": "Cs3RbCu2P2", "space_group": "Pm", "property": "effective masses", "method": {"name": "r²SCAN+rVV10 without spin–orbit coupling or phonons, as the bare bands' conductivity masses, averaged over each edge's carriers at 300 K", "program": "The DFT code and BoltzTraP2 26.3.1", "known_error": "In our tests against HSE06 with spin–orbit coupling, r²SCAN's mean masses were 8% off for the electrons of 12 semiconductors and 13% off for the holes of nine, which were mostly too light."}, "notes": ["A carrier's mass is the harmonic mean over directions.", "The distance to the next band is the least at one k-point, among the states within 0.1 eV of the edge.", "Coordinates of k are in the reciprocal axes of the conventional cell."], "caution": "The crystal's structure or ground state is in some doubt; see the notes after the results.", "values": {"electron_mass_mₑ": 0.4, "electron_masses_by_direction_mₑ": {"at 13° from the normal to the ab plane": 0.35, "along b": 0.37, "at 13° from a": 0.53}, "electron_density_of_states_mass_mₑ": 0.4, "effective_density_of_conduction_states_at_300_K_per_cm3": 6.3e+18, "conduction_bottom_at": "zone-boundary point k = (0, 0, 0.5)", "distance_to_the_next_conduction_band_eV": 0.61, "hole_mass_mₑ": 1.4, "hole_masses_by_direction_mₑ": {"at 5° from [10−1]": 1.0, "along b": 1.1, "along [101]": 4.3}, "hole_density_of_states_mass_mₑ": 1.4, "effective_density_of_valence_states_at_300_K_per_cm3": 4.4e+19, "valence_top_at": "Γ", "distance_to_the_next_valence_band_eV": 0.65}, "structure": {"cell": {"a": 6.276, "b": 6.136, "c": 6.919, "beta": 111.01}, "sites": [["Cs", "1a", 0, 0, 0], ["Cs", "1a", 0.3501, 0, 0.6751], ["Cs", "1b", 0.0841, 0.5, 0.3435], ["Rb", "1b", 0.743, 0.5, 0.666], ["Cu", "2c", 0.543, 0.2475, 0.1769], ["P", "1a", 0.7428, 0, 0.403], ["P", "1b", 0.3585, 0.5, 0.9478]], "relaxed_in": "r²SCAN+rVV10", "starting_structure": "a calculated one from the Open Quantum Materials Database"}, "ground_state": {"method": "r²SCAN+rVV10", "program": "dft", "energy_above_hull_meV_per_atom": 4, "magnetic_order": "none"}, "notes_on_the_results": {"notes": ["The remaining notes are on the crystal's structure and ground state.", "At its size, the gap in r²SCAN+rVV10 is typically 20 to 40% too narrow, by our tests, and can be under half the real one."]}, "run_times": {"this_property": ["r²SCAN+rVV10 single point with band energies, 5 runs (8 atoms, 96 k-points): from 13 s (bands at 77 k-points) to 35 s (bands at 320 k-points) on 16 vCPUs (Intel Xeon), summing to 1.8 min.", "BoltzTraP2, band interpolation and Boltzmann transport (8 atoms, 2 bands, 500 irreducible k-points): 6 s on 4 vCPUs (AMD EPYC).", "Together these used 30 vCPU-minutes."]}}